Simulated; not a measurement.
{"series": "Ru(dmbd)(CO)3* → Ru(CO)3* + dmbd* (dmbd is 2,3-dimethylbutadiene, C6H10) on Ru(0001)", "what_changes": "the layer that covers the face", "about": "These values are gathered from the members' own records, and the series may have further members that aren't given here. A pair of members is compared in the methods that have both. The methods disagree on it if two put it in opposite orders, each by more than any stated margin, and it's otherwise too close to tell if one is within that margin. Signs are counted likewise. A percentage is null where the mean size is within the margin. Agreement between methods doesn't show that they're right.", "quantities": [{"quantity": "the top above the free molecule, in eV", "methods_and_checks": ["Plane-wave PAW DFT. rev-vdW-DF2 made the structures and vibrations, from starts that learned potentials proposed, and r²SCAN+rVV10, optB88-vdW and RPBE are single points on those structures. optB88-vdW is close kin to rev-vdW-DF2, so their agreement shows little. RPBE has no dispersion, so it binds large fragments too weakly, to the slab and to each other. A star marks what is adsorbed. Energies are electronic, with no zero-point energy unless they say so. PET-MAD ran with D3 dispersion. A covered cell keeps its whole layer, and no barrier to getting through that is counted. Against 15 barriers of small molecules on Ru, Rh, Ir and NiAl, derived from measurements (three are those of functionals that match molecular beams, one of them RPBE), the mean absolute error was 0.41 eV (46% of the mean size) in rev-vdW-DF2, 0.50 (55%) in r²SCAN+rVV10, 0.35 (39%) in optB88-vdW and 0.16 (18%) in RPBE. On average rev-vdW-DF2 put the 7 from the gas 0.56 eV (77%) too low, the 5 splittings on the surface 0.29 eV (31%) too low and the 3 recombinations 0.28 eV (22%) too high. In rev-vdW-DF2, 29 differences between them of over 0.2 eV (0.87 on average) were 58% off, and 86% had the right sign. So rev-vdW-DF2 missed our pass mark (0.2 eV and 25%, with differences under 50% off and 85% right in sign). RPBE met it. Trends between faces are barely tested. No measured case had a halogen, a precursor or a large ligand, or was on Mo or a silicide. That check is of clean faces. Among spectators only two values were checked, water's binding among O on Ru and CO's barrier to burning among O on Rh (with 0.44 of a layer, against the measured 0.5), and the mean absolute error was 0.18 eV (20% of the mean size) in rev-vdW-DF2, 0.33 (37%) in r²SCAN+rVV10, 0.18 (21%) in optB88-vdW and 0.27 (30%) in RPBE. These are too few for a pass."], "members": [{"member": "dmbd*, 1 in the cell, or 0.6 a nm² (dmbd is 2,3-dimethylbutadiene, C6H10)", "note": "The reactants are still whole on both sides of this saddle, so it only changes how they're bound. Its own record lists doubts.", "rev-vdW-DF2": -2.37, "r²SCAN+rVV10": -2.85, "optB88-vdW": -2.35, "RPBE": 0.4}, {"member": "CO*, 6 in the cell, or 3.8 a nm²", "note": "On the lowest proposed path DFT found no saddle, and its start relaxed straight to the products. Its own record lists doubts.", "r²SCAN+rVV10": -3.77, "optB88-vdW": -2.88, "RPBE": 0.72}, {"member": "CO*, 12 in the cell, or 7.5 a nm²", "note": "The Ru–C distance is already 2.68 Å in the minimum before this saddle, which is past what counts as a bond. Its own record lists doubts.", "rev-vdW-DF2": -1.07, "r²SCAN+rVV10": -1.84, "optB88-vdW": -0.65, "RPBE": 4.44}, {"member": "H*, 12 in the cell, or 7.5 a nm²", "note": "The reactants are still whole on both sides of this saddle, so it only changes how they're bound. Its own record lists doubts.", "rev-vdW-DF2": -2.15, "r²SCAN+rVV10": -2.68, "optB88-vdW": -1.98, "RPBE": 0.72}]}]}